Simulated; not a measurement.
{"formula": "K2Cr3As3", "space_group": "Amm2", "property": "magnetic ground state among collinear orders", "method": {"name": "r²SCAN", "program": "dft", "known_error": "On metals of V to Ni other than oxides and halides in our tests, it told rightly whether a magnet has a net moment or is an antiferromagnet in 82 of 96, made strong magnets' net moments 14% too large on average, and gave moments to 13 of 22 that have no magnetic order. Its competing phases and elements may have used one too. Put on one zero, their energies agreed within 0.13 meV per atom in nine of ten, but about one magnetic run in fifty ended in another state."}, "notes": ["The moments are spins alone, and a site's is that within a sphere whose radius is about 0.4 of its atom's shortest bond.", "A label such as Cr4 counts that element's sites, in the structure's order.", "Moments that are too large can reverse the polarisation's sign, as they do in iron.", "In our tests r²SCAN made most magnetic metals' net moments too large, a few by over half. A weak moment can be several times too large, and even a large one may not be real.", "r²SCAN's large moments on Cr made several metals' volumes over 5% too large in our tests."], "caution": "Some of these results are doubtful; see the notes after them.", "values": {"magnetic_order": "ferrimagnetic", "kind_of_order_is_decided_in_this_method": true, "net_moment_μB_per_formula_unit": 2.67, "magnetisation_T": 0.16, "site_moments_μB": {"Cr4": 2.82, "Cr2": -2.9, "Cr3": 2.83, "Cr1": -2.9, "As4": -0.12, "As2": -0.06, "As3": -0.12, "As1": -0.06}, "spin_polarisation_at_fermi_level_percent": -21, "list_of_orders": [{"order": "the ground state's order (spins opposed in 2/3 of the Cr–Cr pairs at 2.83 Å, 2/3 at 3.02 Å, 2/3 at 3.12 Å and none at 4.17 Å)", "energy_meV_per_magnetic_atom": -108}, {"order": "spins opposed in 2/3 of the Cr–Cr pairs at 2.83 Å, 2/3 at 3.02 Å, 2/3 at 3.12 Å and 1/3 at 4.17 Å", "energy_meV_per_magnetic_atom": -96}, {"order": "spins opposed in 2/3 of the Cr–Cr pairs at 2.83 Å, 2/3 at 3.02 Å, none at 3.12 Å and 2/3 at 4.17 Å", "energy_meV_per_magnetic_atom": -37}, {"order": "spins opposed in 1/3 of the Cr–Cr pairs at 2.83 Å, 2/3 at 3.02 Å, 2/3 at 3.12 Å and 2/3 at 4.17 Å", "energy_meV_per_magnetic_atom": -35}, {"order": "spins opposed in all of the Cr–Cr pairs at 2.83 Å, none at 3.02 Å, none at 3.12 Å and all at 4.17 Å", "energy_meV_per_magnetic_atom": 0}]}, "structure": {"cell": {"a": 4.369, "b": 10.157, "c": 17.305}, "sites": [["K", "2a", 0, 0, 0], ["K", "2b", 0.5, 0, 0.2108], ["K", "4d", 0, 0.1923, 0.806], ["Cr", "2a", 0, 0, 0.6234], ["Cr", "2b", 0.5, 0, 0.4551], ["Cr", "4d", 0, 0.1469, 0.4903], ["Cr", "4e", 0.5, 0.1508, 0.5922], ["As", "2a", 0, 0, 0.3722], ["As", "2b", 0.5, 0, 0.708], ["As", "4d", 0, 0.2433, 0.122], ["As", "4e", 0.5, 0.2456, 0.958]], "relaxed_in": "r²SCAN", "starting_structure": "a calculated one from the Materials Cloud three-dimensional crystals database, as copied in the data set Massive Atomic Diversity"}, "ground_state": {"method": "r²SCAN", "program": "dft", "energy_above_hull_meV_per_atom": 0}, "notes_on_the_results": {"notes": ["By their coarse meshes of k-points, the list's energies can be several meV off.", "The polarisation is averaged over about 0.1 eV, and is negative since it favours the minority spin.", "The crystal's relaxation began in space group P-6m2 with 16 atoms in the primitive cell, and didn't keep that symmetry.", "Learned potentials relaxed some other structures of this formula and put them higher, and DFT didn't calculate them, so one may still be lower.", "Spins are opposed in all of the Cr2–Cr3 pairs at 2.71 Å and in all of the Cr1–Cr4 pairs at 2.72 Å.", "This is the lowest state found from 14 collinear starts. The list's distances and energies, per Cr, are from rougher runs with fewer k-points, on the structure relaxed from parallel spins. With the two compared states relaxed and with the full k-points, this state lies 149 meV per Cr below the state that parallel spins led to. Some spins of a parallel start turned over by themselves, so there is no relaxed parallel state to compare with. The list leaves out further states, from −32 up.", "By our own fit to the orders' energies, the Cr–Cr pairs at 2.83 Å favour opposed spins, yet this order has 1/3 of them parallel. So a non-collinear order, which this search leaves out, is likely to be lower."]}}